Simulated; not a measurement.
{"formula": "Sr3Ge2N2", "space_group": "P2_1/m", "property": "optical response and colour of a metal", "method": {"name": "r²SCAN", "program": "dft", "known_error": "In our tests on 21 metals, its reflectance near 633 nm missed the measured one by 4 percentage points in the median, but by 19 to 28 in copper, TiN and AuAl₂, and in an earlier test by 38 in VN."}, "notes": ["The spectrum is that of independent particles, without local fields or spin–orbit coupling. The free electrons' damping isn't calculated, but taken as 0.1 eV. The transitions between bands are smeared by 0.1 eV, and their lifetimes, which would smooth peaks and dips, are left out.", "A reflectance is a flat surface's at normal incidence, and the colour is that of its mirror reflection in daylight. They and ε are means over polarisations. The film is free-standing and has that mean ε, and the sunlight is AM1.5G. The sphere is far smaller than the wavelength, and a value for a range is a mean over photon energy.", "The lowest plasmon is taken as the first energy at which ε₁ rises through zero with an ε₂ under 2, or under 5 if that zero is sharp. The strongest peak of energy loss can lie far higher."], "caution": "Some of these results are doubtful; see the notes after them.", "values": {"unscreened_plasma_energy_of_free_electrons_eV": 2.29, "least_unscreened_plasma_energy_over_polarisations_eV": 0.5, "polarisation_of_plasmon_and_onset": "in the direction in which the crystal conducts best", "lowest_plasmon_eV": 1.32, "interband_onset_eV": 1.71, "width_of_clear_window_above_plasmon_eV": 0.39, "reflectance_percent": {"450 nm": 31, "550 nm": 33, "633 nm": 26, "650 nm": 25}, "permittivity_at_633_nm": {"ε1": 9.1, "ε2": 2.5}, "interband_ε2": {"0.5 eV": 2.7, "0.75 eV": 0.58, "1 eV": 0.24, "1.25 eV": 1.2, "1.5 eV": 1.7, "2 eV": 2.7, "3 eV": 6.1, "5 eV": 5.3}, "colour_CIELAB": {"L*": 63, "a*": -6, "b*": -1, "C*": 6}, "sunlight_absorbed_by_an_opaque_piece_percent": 69, "daylight_through_a_10_nm_film_percent": 51, "width_of_hyperbolic_range_eV": 0.8, "absorption_of_a_small_sphere_in_water_um2_per_um3": {"400 to 700 nm": 10, "700 to 1350 nm": 7.2}, "mean_interband_ε2_from_800_to_2500_nm": 1.0}, "structure": {"cell": {"a": 9.041, "b": 3.884, "c": 9.637, "beta": 112.46}, "sites": [["Sr", "2e", 0.0198, 0.25, 0.1702], ["Sr", "2e", 0.6193, 0.25, 0.8537], ["Sr", "2e", 0.8168, 0.25, 0.4433], ["Ge", "2e", 0.2568, 0.25, 0.8482], ["Ge", "2e", 0.4159, 0.25, 0.4436], ["N", "2e", 0.0694, 0.25, 0.6741], ["N", "2e", 0.1842, 0.25, 0.0067]], "relaxed_in": "r²SCAN", "starting_structure": "a measured one from the Crystallography Open Database"}, "ground_state": {"method": "r²SCAN", "program": "dft", "energy_above_hull_meV_per_atom": 0, "magnetic_order": "none"}, "notes_on_the_results": {"notes": ["The free electrons' plasma energy is 2.29 eV (3.9 along b, 0.6 at 8° from c and 0.5 nearly perpendicular to the bc plane). The plasmon is given for light polarised in the direction in which the crystal conducts best. With the transitions between bands, the lowest plasmon lies at 1.32 eV, where that polarisation's ε₁ rises through zero and ε₂, with the free electrons' part, is 1.5.", "Up to 8 eV, the mean ε₂ of the transitions between bands has local peaks of 8.3 at 2.4 eV and 7.8 at 4.1 eV. For light polarised in the direction in which the crystal conducts best, the ε₂ of the transitions between bands first reaches 1 at 1.71 eV. It stays under 1 from the plasmon up to 1.71 eV, which is a clear window of 0.39 eV.", "At 633 nm, depending on the polarisation, the reflectance runs from 24 to 30%, a contrast of 7 points by the unrounded values.", "Between 0.5 and 5 eV, a small sphere of it in water absorbs with its most prominent peak at 1.12 eV, where its cross-section for each volume is 27 μm² per μm³ and ε is −3.4 + 1.5i for the polarisation that absorbs most. By 5 eV that cross-section has risen further, to 55. The sphere's plasmon needs ε₁ near −3.5 and a small ε₂.", "From 0.41 eV to 1.21 eV the crystal is hyperbolic: ε₁ is negative for one polarisation and positive for another, and in both larger in size than ε₂. The loss matters least at 0.80 eV, where ε is −16 + 3.0i along b and 7.9 + 0.11i at 55° from c. Its lower end is set by the positive ε₁, where ε is 5.9 + 6.0i at 42° from a. Its upper end is set by the negative ε₁, where ε is −1.4 + 1.5i along b.", "Its free electrons move almost only along one direction. Such a metal often opens a gap by a Peierls distortion, which needs a larger cell or less symmetry than the relaxation allows."]}, "run_times": {"this_property": ["r²SCAN single point with independent-particle optics (14 atoms, 192 k-points, 118 empty bands): 40 min on 16 vCPUs (AMD EPYC)."]}}